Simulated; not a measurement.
{"formula": "Sr2ErRuO6", "space_group": "P2_1/c", "property": "electronic permittivity and Born charges", "method": {"name": "HSE06 perturbation theory, with the ions held, on the structure from r²SCAN, in its magnetic order", "program": "our DFT code", "known_error": "In our tests of HSE06 on 15 magnetic insulators, beside four in which it gave no value or didn't finish, the electronic permittivity was typically 6% from the measured one, and no crystal's mean error was much over 10%, except in two compounds of Eu, whose values were 20 and 51% too high, but no tested crystal had 4f in the core or had a moment on a 4d or 5d metal."}, "notes": ["The indices and the reflectance, at normal incidence, hold well below the gap and above the vibrations, and the polarisability is by Clausius and Mossotti's relation. A single permittivity is a mean over directions, and the single index and the reflectance follow from the mean electronic permittivity. The principal indices are listed lowest first, and the birefringence is their spread.", "Tensors have x along a and y in the plane of a and b, and a Born tensor is that of the atom at its site's listed position, with a row for each direction of the field. An element's sites are numbered in the structure's order.", "The structure's stability wasn't tested in HSE06.", "The remaining notes are on the crystal's structure and ground state.", "Er is calculated as trivalent, with its 4f electrons held in the core, so their moment and levels are left out. Its PAW file is pslibrary's, regenerated with an added f projector that was set by agreement with VASP.", "r²SCAN can choose the wrong magnetic order, or give one to a crystal that really has none."], "caution": "Some of these results are doubtful; see the notes after them.", "structure": {"cell": {"a": 5.748, "b": 5.774, "c": 9.936, "beta": 125.05}, "sites": [["Sr", "4e", 0.2574, 0.0308, 0.7507], ["Er", "2a", 0, 0, 0], ["Ru", "2d", 0.5, 0, 0.5], ["O", "4e", 0.1966, 0.015, 0.2651], ["O", "4e", 0.268, 0.7031, 0.0357], ["O", "4e", 0.3362, 0.2306, 0.0369]], "relaxed_in": "r²SCAN", "starting_structure": "a measured one from the Crystallography Open Database"}, "values": {"electronic_permittivity": 4.81, "refractive_index": 2.19, "principal_refractive_indices": [2.187, 2.191, 2.204], "birefringence": 0.017, "reflectance_below_the_gap": 0.14, "electronic_polarisability_Å3_per_formula_unit": 18.0, "electronic_permittivity_tensor": [[4.79, 0, -0.02], [0, 4.8, 0], [-0.02, 0, 4.85]], "born_charges_e": [{"site": "Sr", "mean": 2.5, "tensor": [[2.53, -0.13, -0.1], [-0.16, 2.49, 0.06], [0.06, 0.12, 2.47]]}, {"site": "Er", "mean": 5.16, "tensor": [[5.16, -0.45, 0.68], [0.38, 5.16, 0.02], [-0.57, 0.14, 5.16]]}, {"site": "Ru", "mean": 6.14, "tensor": [[6.14, -0.17, -0.27], [0.08, 6.14, -0.07], [0.14, -0.04, 6.14]]}, {"site": "O1", "mean": -2.71, "tensor": [[-1.81, 0, -0.39], [-0.07, -1.63, 0.1], [-0.31, 0.08, -4.69]]}, {"site": "O2", "mean": -2.72, "tensor": [[-3.41, 1.51, 0.14], [1.46, -3.02, -0.11], [0.24, -0.12, -1.72]]}, {"site": "O3", "mean": -2.72, "tensor": [[-2.95, -1.42, 0.15], [-1.53, -3.48, 0.24], [0.22, 0.27, -1.72]]}]}, "ground_state": {"method": "r²SCAN", "program": "our DFT code", "energy_above_hull_meV_per_atom": 0, "magnetic_order_without_4f_moments": "antiferromagnetic"}, "notes_on_the_results": {"notes": ["Where the gap without exact exchange is narrow or closed, as it is here, HSE06's electronic permittivity can be far off.", "The remaining notes are on the crystal's structure and ground state.", "Without a U, the gap in r²SCAN of a compound with moments on an open d shell can be several times too narrow.", "The ground state leaves out spin–orbit coupling, which is strong on Ru, and can change or remove the moments, and with them the order and any gap."]}, "run_times": {"this_property": ["Our DFT code, HSE06 single point (20 atoms, 36 k-points, spin-polarised): 11 min on 16 vCPUs (Intel Xeon).", "Our DFT code, HSE06 DFPT permittivity and Born charges with their ground state (20 atoms, 36 k-points, spin-polarised): 34 min on 32 vCPUs (Intel Xeon).", "Together these used 21 vCPU-hours."]}}